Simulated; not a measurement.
{"formula": "CaB3O3(OH)5·4H2O", "space_group": "P2_1/c", "property": "relaxed structure and ground state", "method": {"name": "MS2", "program": "VASP 6.6.1", "in_general": "The crystal is relaxed with density functional theory in VASP, a plane-wave PAW code, using MS2, a meta-GGA functional, with spin. DFT starts from a learned potential's guess (PET-MAD or PET-OMat) where that lies near the starting structure, and from the starting structure too where the guess goes far. A few collinear magnetic orders are tried wherever a moment survives, and the relaxation keeps the starting symmetry unless such an order lowers it. All this is at 0 K, for perfectly ordered crystals, without zero-point energy, spin–orbit coupling, a Hubbard U or long-range dispersion forces. VASP gives the energies, forces and stresses, and our own optimiser moves the atoms and the cell, with the stress corrected for the finite cutoff. In our tests, runs on one structure settled in states up to 0.17 eV per atom apart, and volumes were up to 8% too small."}, "structure": {"cell": {"a": 8.314, "b": 12.173, "c": 10.637, "beta": 113.48}, "sites": [["Ca", "4e", 0.1641, 0.1268, 0.0344], ["H", "4e", 0.0238, 0.7057, 0.7766], ["H", "4e", 0.1715, 0.74, 0.0091], ["H", "4e", 0.2175, -0.0297, 0.4447], ["H", "4e", 0.1774, 0.1264, 0.583], ["H", "4e", 0.3039, 0.0926, 0.3223], ["H", "4e", 0.3177, 0.6063, 0.6314], ["H", "4e", 0.3353, 0.6155, 0.8289], ["H", "4e", 0.3622, 0.1682, 0.5988], ["H", "4e", 0.2923, 0.1154, 0.8299], ["H", "4e", 0.3562, 0.7404, 0.814], ["H", "4e", 0.357, 0.2165, 0.3275], ["H", "4e", 0.4136, 0.6202, 0.1625], ["H", "4e", 0.5154, 0.6094, 0.5616], ["B", "4e", 0.0178, 0.5382, 0.7543], ["B", "4e", 0.1711, 0.607, 0.4222], ["B", "4e", 0.215, 0.5684, 0.2093], ["O", "4e", -0.0062, 0.6517, 0.7037], ["O", "4e", 0.0256, 0.5291, 0.3686], ["O", "4e", 0.1002, 0.017, 0.6743], ["O", "4e", 0.091, 0.709, 0.445], ["O", "4e", 0.2, 0.5175, 0.8498], ["O", "4e", 0.2363, 0.1832, 0.5528], ["O", "4e", 0.2564, 0.6273, 0.3263], ["O", "4e", 0.2935, 0.5918, 0.1194], ["O", "4e", 0.3044, 0.5621, 0.5514], ["O", "4e", 0.3561, 0.1474, 0.2806], ["O", "4e", 0.3717, 0.1468, 0.9161], ["O", "4e", 0.4065, 0.6698, 0.8049]], "relaxed_in": "MS2", "starting_structure": "one from the Crystallography Open Database (Clark, Acta Crystallographica, 1959, doi:10.1107/S0365110X59000457), to which we added H by geometry", "before_relaxation": {"space_group": "P2_1/c", "cell": {"a": 8.405, "b": 12.06, "c": 10.63, "beta": 114}, "sites": [["Ca", "4e", 0.16, 0.129, 0.022], ["H", "4e", 0.0565, 0.7186, 0.7778], ["H", "4e", 0.154, 0.7328, 0.0218], ["H", "4e", 0.2016, 0.0012, 0.4505], ["H", "4e", 0.2063, 0.1214, 0.6147], ["H", "4e", 0.2621, 0.113, 0.2819], ["H", "4e", 0.3215, 0.5918, 0.6401], ["H", "4e", 0.3351, 0.6268, 0.8426], ["H", "4e", 0.3404, 0.1774, 0.5594], ["H", "4e", 0.3449, 0.0835, 0.882], ["H", "4e", 0.3817, 0.7485, 0.8033], ["H", "4e", 0.3879, 0.2204, 0.3163], ["H", "4e", 0.4121, 0.5927, 0.134], ["H", "4e", 0.4874, 0.6446, 0.5036], ["B", "4e", 0.024, 0.533, 0.768], ["B", "4e", 0.165, 0.608, 0.427], ["B", "4e", 0.211, 0.578, 0.206], ["O", "4e", 0.01, 0.652, 0.72], ["O", "4e", 0.018, 0.532, 0.361], ["O", "4e", 0.081, 0.01, 0.664], ["O", "4e", 0.088, 0.708, 0.457], ["O", "4e", 0.213, 0.514, 0.863], ["O", "4e", 0.216, 0.166, 0.54], ["O", "4e", 0.248, 0.631, 0.326], ["O", "4e", 0.29, 0.601, 0.123], ["O", "4e", 0.296, 0.56, 0.548], ["O", "4e", 0.356, 0.15, 0.264], ["O", "4e", 0.385, 0.149, 0.943], ["O", "4e", 0.414, 0.669, 0.812]]}}, "values": {"volume_Å3_per_atom": 8.51, "density_g_per_cm3": 1.87, "formation_energy_eV_per_atom": -1.549, "band_gap_eV": 5.52, "least_direct_gap_eV": 5.54, "magnetic_order": "none"}, "notes_on_the_results": {"notes": ["Relaxed CaB₃O₃(OH)₅·4H₂O: space group P2_1/c, 116 atoms in the primitive cell, 8.51 Å³ per atom, 1.87 g/cm³", "Neighbours: Ca has 8 O at 2.36 to 2.55 Å. H1, H3, H4, H6, H8, H10, H11, H12 and H13 have 1 O at 0.97 to 0.98 Å, and face 1 O at 1.78 to 1.95 Å (O–H···O 161 to 178°). H2 and H9 have 1 O at 0.97 Å, and face 1 O at 2.15 to 2.17 Å (O–H···O 163 to 165°). H5 and H7 have 1 O at 0.99 Å, and face 1 O at 1.68 to 1.71 Å (O–H···O 164 to 173°). B1 and B2 have 4 O at 1.46 to 1.48 Å. B3 has 3 O (2 at 1.36 and 1 at 1.39 Å). O1, O4 and O9 have 1 H at 0.97 to 0.98 Å, 1 B at 1.47 to 1.48 Å and 1 Ca at 2.36 to 2.55 Å. O2 has 2 B at 1.46 Å (126° apart) and 2 Ca at 2.50 and 2.53 Å. O3 and O7 have 2 B at 1.36 to 1.48 Å (122° apart). O5 and O8 have 1 H at 0.97 to 0.98 Å and 1 B at 1.39 to 1.47 Å. O6, O10 and O11 have 2 H at 0.97 to 0.99 Å (105 to 106° apart) and 1 Ca at 2.38 to 2.52 Å. O12 has 2 H at 0.98 and 0.99 Å (104° apart). The shortest Ca–Ca distance is 3.99 Å.", "The strongest bonds, judged by their lengths, form separate Ca₂H₂₂B₆O₂₂ and H₂O groups, and the shortest contact between those is H–O at 1.71 Å. Between atoms other than H it is O–O at 2.70 Å.", "DFT ends in this structure both from the starting structure and from a learned potential's guess.", "Formation energy: −1.549 eV per atom, from fcc Ca (space group Fm-3m), H₂ molecules, α-rhombohedral B (space group R-3m) and O₂ molecules.", "Magnetism: no moments survive from a start with parallel spins.", "Band gap (MS2): 5.52 eV, indirect, from the zone-boundary point k = (0.5, 0, 0) to Γ. The least direct gap is 5.54 eV, at Γ. Here k is in the reciprocal axes of the conventional cell."]}, "run_times": {"this_calculation": ["The learned potential PET-MAD, first guess at the structure, which DFT may not use (116 atoms): 77 s on 4 vCPUs (AMD EPYC).", "VASP, MS2 single point, 2 runs (116 atoms, 6 k-points, spin-polarised, light settings): 22 to 24 min each on 16 vCPUs (AMD EPYC).", "The learned potential PET-OMat, finite-difference Hessian to precondition DFT's relaxation, 4 runs (116 atoms): 59 to 67 s each on 4 vCPUs (AMD EPYC), summing to 4.2 min.", "VASP, MS2 relaxation, 2 runs (116 atoms): 48 min (4 k-points, 6 steps) and 92 min (6 k-points, 10 steps) on 16 vCPUs (AMD EPYC).", "VASP, MS2 relaxation (116 atoms, 20 k-points, 3 steps): 36 min on 32 vCPUs (AMD EPYC).", "VASP, MS2 relaxation, unconverged (116 atoms, 4 k-points, 26 steps): 3.1 h on 16 vCPUs (AMD EPYC).", "VASP, MS2 single point with band energies (116 atoms, 12 k-points, bands at 76 k-points): 3.0 h on 16 vCPUs (AMD EPYC).", "Together these used 167 vCPU-hours."]}}